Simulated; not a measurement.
{"formula": "RbIn2AcI6", "space_group": "R3", "property": "relaxed structure and formation energy", "method": {"name": "r²SCAN+rVV10", "program": "our DFT code", "known_error": "On compounds with a large volume per atom in our tests, it missed measured formation enthalpies by 0.06 eV per atom and volumes by 1.7% on average."}, "notes": ["A learned potential took the relaxation's first steps, and DFT finished it. No distortion of lower symmetry was looked for, except any that an order of spins or orbitals brings, so the crystal may be unstable against one.", "The values with spin–orbit coupling rest on a further run, with no atom moved. All the others leave it out. In our tests on six compounds, our DFT code and VASP differed by 0.01 eV per atom on average in the coupling's effect on the formation energy.", "The hull is built from a list of measured and predicted phases of these elements, in the same method. Most of those were relaxed by a learned potential and then loosely by DFT, which in a few left the potential's cell as it was.", "A label such as In1 counts that element's sites, in the structure's order.", "The formation energy is relative to bcc Rb, fcc In, fcc Ac and solid I₂.", "Our list of phases has no other structure of this formula, so none was compared.", "Actinium has no stable isotope, so this crystal is radioactive.", "The gap of a halide in r²SCAN+rVV10 is typically 25 to 35% too narrow, by our tests.", "With spin–orbit coupling a gap in r²SCAN+rVV10 is usually too narrow, so it needn't be nearer the real one than the gap without."], "caution": "Some of these results are doubtful; see the notes after them.", "values": {"formation_energy_eV_per_atom": -1.208, "energy_above_hull_meV_per_atom": 96, "cohesive_energy_eV_per_atom": 3.08, "band_gap_eV": 2.82, "gap_is_direct": false, "least_direct_gap_eV": 2.99, "density_g_per_cm3": 4.42, "volume_Å3_per_atom": 48.98, "magnetic_order": "none", "formation_energy_with_spin_orbit_eV_per_atom": -1.191, "band_gap_with_spin_orbit_eV": 2.69, "least_direct_gap_with_spin_orbit_eV": 2.85, "dimensions_of_bonding": 3, "is_polar": true, "nearest_neighbours_Å": {"Ac–I": 3.25, "In–I": 3.42, "Rb–I": 3.56}, "neighbours": {"Rb": "6 I (3 at 3.56 and 3 at 3.69 Å) [RbI₆ octahedron, angles 79 to 112°]", "In1": "6 I (3 at 3.42 and 3 at 3.46 Å) [InI₆ octahedron, angles 79 to 98°]", "In2": "6 I (3 at 3.42 and 3 at 3.50 Å) [InI₆ octahedron, angles 79 to 109°]", "Ac": "6 I (3 at 3.25 and 3 at 3.29 Å) [AcI₆ octahedron, angles 82 to 98°]", "I1": "1 Ac at 3.25 Å, 2 In at 3.46 and 3.50 Å and 1 Rb at 3.69 Å", "I2": "1 Ac at 3.29 Å, 2 In at 3.42 Å and 1 Rb at 3.56 Å"}, "lowest_mixture_of_other_formulas": [{"formula": "InI", "space_group": "Cmcm", "share_of_atoms": 0.4, "formation_energy_eV_per_atom": -0.522, "structure_is_from": "the Materials Project"}, {"formula": "Rb2AcI5", "space_group": "Pnma", "share_of_atoms": 0.4, "formation_energy_eV_per_atom": -1.816, "structure_is_by_analogy": true}, {"formula": "AcI3", "space_group": "P6_3/m", "share_of_atoms": 0.2, "formation_energy_eV_per_atom": -1.845, "structure_is_by_analogy": true}], "energy_above_that_mixture_meV_per_atom": 96}, "structure": {"cell": {"a": 8.803, "c": 21.894}, "sites": [["Rb", "3a", 0, 0, 0], ["In", "3a", 0, 0, 0.2083], ["In", "3a", 0, 0, 0.7256], ["Ac", "3a", 0, 0, 0.5217], ["I", "9b", 0.0399, 0.3298, 0.1124], ["I", "9b", 0.0692, 0.7034, 0.2859]], "relaxed_in": "r²SCAN+rVV10", "before_relaxation": {"source": "a calculated one from the Alexandria database", "space_group": "R3", "cell": {"a": 8.841, "c": 23.455}, "sites": [["Rb", "3a", 0, 0, 0], ["In", "3a", 0, 0, 0.1963], ["In", "3a", 0, 0, 0.7052], ["Ac", "3a", 0, 0, 0.5115], ["I", "9b", 0.0296, 0.3367, 0.1068], ["I", "9b", 0.0621, 0.6933, 0.2689]]}}, "notes_on_the_results": {"notes": ["The crystal's relaxation moved far from the starting structure.", "Through its 6 I, In1 shares edges with 3 Ac, and corners with 6 In (In–I–In 121 to 143°). Through its 6 I, In2 shares a face with 1 Ac, and corners with 6 In (In–I–In 121 to 143°) and 3 Ac. Through its 6 I, Ac shares a face with 1 In, edges with 3 In, and corners with 3 In. That count leaves out Rb.", "No moments survive from a start with parallel spins.", "The band gap is indirect, from Γ to a point near k = (0.23, 0.21, 0.48). The least direct gap lies at a point near k = (0.04, 0.02, 0.13). Here k is in the reciprocal axes of the conventional cell."]}, "run_times": {"relaxation_and_ground_state": ["The learned potential PET-MAD, first guess at the structure, which DFT may not use (10 atoms): 12 s on 4 vCPUs (Intel Xeon).", "Our DFT code, r²SCAN+rVV10 single point, 2 runs (10 atoms): 42 s (16 k-points) and 2.0 min (25 k-points, spin-polarised) on 4 vCPUs (Intel Xeon).", "Our DFT code, r²SCAN+rVV10 relaxation, 3 runs (10 atoms): from 27 s (3×3×3 k-mesh, 2 steps) to 5.1 min (25 k-points, 14 steps) on 16 vCPUs, summing to 6.2 min.", "Our DFT code, r²SCAN+rVV10 single point with band energies (10 atoms, 3×3×3 k-mesh, bands at 44 k-points): 29 s on 16 vCPUs (Intel Xeon).", "Our DFT code, r²SCAN+rVV10 single point with band energies, 3 runs (10 atoms, 3×3×3 k-mesh): from 65 s (bands at 15 k-points) to 75 s (bands at 18 k-points) on 4 vCPUs (Intel Xeon), summing to 3.5 min.", "Our DFT code, r²SCAN+rVV10+SOC single point with band energies, 2 runs (10 atoms, 16 k-points): 65 s (bands at 11 k-points) and 7.6 min (with a search for the band edges over many further k-points) on 16 vCPUs.", "Together these used 4.5 vCPU-hours."]}}